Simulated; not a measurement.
{"formula": "Sr6PtAg5", "space_group": "Cmmm", "property": "relaxed structure and formation energy", "method": {"name": "r²SCAN", "program": "our DFT code", "known_error": "On alloys and other crystals with few anions or none in our tests, it missed measured formation enthalpies by 0.05 eV per atom and volumes by 1.5% on average. Its competing phases and elements may have used any of our builds. Put on one zero, their energies agreed within 0.13 meV per atom in nine of ten, but about one magnetic run in fifty ended in another state."}, "notes": ["A learned potential took the relaxation's first steps, and DFT finished it. No distortion of lower symmetry was looked for, except any that an order of spins or orbitals brings, so the crystal may be unstable against one.", "The values with spin–orbit coupling rest on a further run, with no atom moved. All the others leave it out. In our tests on six compounds, our DFT code and VASP differed by 0.01 eV per atom on average in the coupling's effect on the formation energy.", "The hull is built from a list of measured and predicted phases of these elements, in the same method. Most of those were relaxed by a learned potential and then loosely by DFT, which in a few left the potential's cell as it was.", "In our tests the cohesive energies of 22 transition metals missed by 0.4 eV per atom on average, and a compound carries its elements' errors in proportion.", "The states at the Fermi level are averaged over about 0.1 eV.", "A label such as Sr1 counts that element's sites, in the structure's order.", "The formation energy is relative to fcc Sr (ferromagnetic in r²SCAN, unlike the real metal; the moments lower that metal by about 8 meV per Sr atom), fcc Pt and fcc Ag.", "Our list of phases has no other structure of this formula, so none was compared."], "structure": {"cell": {"a": 5.421, "b": 16.33, "c": 7.736}, "sites": [["Sr", "4k", 0, 0, 0.2363], ["Sr", "8n", 0, 0.3399, 0.2444], ["Pt", "2b", 0.5, 0, 0], ["Ag", "2c", 0.5, 0, 0.5], ["Ag", "4i", 0, 0.1759, 0], ["Ag", "4j", 0, 0.1684, 0.5]], "relaxed_in": "r²SCAN", "before_relaxation": {"source": "a calculated one from the Alexandria database", "space_group": "Cmmm", "cell": {"a": 5.486, "b": 16.341, "c": 7.831}, "sites": [["Sr", "4k", 0, 0, 0.2363], ["Sr", "8n", 0, 0.3397, 0.2438], ["Pt", "2b", 0.5, 0, 0], ["Ag", "2c", 0.5, 0, 0.5], ["Ag", "4i", 0, 0.1743, 0], ["Ag", "4j", 0, 0.1679, 0.5]]}}, "values": {"formation_energy_eV_per_atom": -0.333, "energy_above_hull_meV_per_atom": 66, "cohesive_energy_eV_per_atom": 2.9, "band_gap_eV": 0.0, "states_at_fermi_level_per_eV_per_atom": 0.7, "unenhanced_sommerfeld_coefficient_mJ_per_K2_per_mol_of_atoms": 1.66, "density_g_per_cm3": 6.11, "volume_Å3_per_atom": 28.54, "magnetic_order": "none", "formation_energy_with_spin_orbit_eV_per_atom": -0.323, "band_gap_with_spin_orbit_eV": 0.0, "states_at_fermi_level_with_spin_orbit_per_eV_per_atom": 0.7, "dimensions_of_bonding": 3, "is_polar": false, "nearest_neighbours_Å": {"Sr–Pt": 3.23, "Sr–Ag": 3.28}, "neighbours": {"Sr1": "2 Pt at 3.27 Å, 6 Ag (2 at 3.39, 2 at 3.40 and 2 at 3.42 Å) and 5 Sr (1 at 3.66 and 4 at 3.77 Å)", "Sr2": "1 Pt at 3.23 Å, 7 Ag at 3.28 to 3.43 Å and 3 Sr (2 at 3.77 and 1 at 3.78 Å)", "Pt": "8 Sr (4 at 3.23 and 4 at 3.27 Å) [cube]", "Ag1": "8 Sr (4 at 3.28 and 4 at 3.39 Å)", "Ag2": "8 Sr (2 at 3.28, 4 at 3.31 and 2 at 3.40 Å) and 2 Ag at 3.63 Å", "Ag3": "8 Sr (4 at 3.36, 2 at 3.42 and 2 at 3.43 Å)"}, "shortest_distances_of_other_pairs_Å": {"Pt–Ag": 3.87}, "lowest_mixture_of_other_formulas": [{"formula": "SrAg", "space_group": "Pnma", "share_of_atoms": 0.667, "formation_energy_eV_per_atom": -0.289, "structure_is_from": "the Materials Project"}, {"formula": "Sr2PtAg", "space_group": "P2_1/m", "share_of_atoms": 0.333, "formation_energy_eV_per_atom": -0.621, "structure_is_from": "OQMD"}], "energy_above_that_mixture_meV_per_atom": 66}, "notes_on_the_results": {"notes": ["No lower state came from starting with parallel or opposed spins."]}, "run_times": {"relaxation_and_ground_state": ["The learned potential PET-MAD, first guess at the structure, which DFT may not use (12 atoms): 9 s on 4 vCPUs (AMD EPYC).", "Our DFT code, r²SCAN single point, 2 runs (12 atoms): 11 s (120 k-points, light settings) and 13 s (24 k-points, spin-polarised) on 4 vCPUs (AMD EPYC).", "Our DFT code, r²SCAN single point, 9 runs (12 atoms): from 10 s to 28 s (both of those: 120 k-points, spin-polarised, light settings) on 16 vCPUs (Intel Xeon), summing to 2.6 min.", "Our DFT code, r²SCAN relaxation (12 atoms, 144 k-points, 4 steps): 14 s on 16 vCPUs (Intel Xeon).", "Our DFT code, r²SCAN single point with band energies (12 atoms, 144 k-points, bands at 116 k-points): 57 s on 16 vCPUs (Intel Xeon).", "Our DFT code, r²SCAN single point with density of states (12 atoms, 72 k-points, 576-point k-mesh for the density of states): 9 s on 16 vCPUs (AMD EPYC).", "Our DFT code, r²SCAN+SOC single point with density of states (12 atoms, 72 k-points, 576-point k-mesh for the density of states): 38 s on 16 vCPUs (AMD EPYC).", "Together these used 75 vCPU-minutes."]}}